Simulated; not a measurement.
{"formula": "Mn5Nb(PO4)6", "space_group": "P1", "property": "refractive index and optical absorption", "method": {"name": "r²SCAN+U by independent particles, moved to HSE06's gap, without excitons, local fields, phonons or spin–orbit coupling", "program": "dft", "known_error": "We have no test on magnets, and in our tests on 54 other crystals with direct gaps over 1.2 eV, it missed the refractive index measured below the gap by 3% on average."}, "notes": ["The onsets share the error of HSE06's gap. In our tests on 44 magnetic insulators of 3d metals, HSE06 missed the measured gap, mostly an edge of absorption, by 0.7 eV on average, and was usually too wide.", "Coordinates of k are in the reciprocal axes of the conventional cell.", "The remaining notes are on the crystal's structure and ground state.", "In our tests on oxides of divalent Mn or Ni, the gap in r²SCAN with a U was mostly too narrow, by up to 1.8 eV.", "r²SCAN+U can choose the wrong magnetic order, or give one to a crystal that really has none.", "With a U, an order of the d orbitals can distort a crystal far more than it really does."], "caution": "Some of these results are doubtful; see the notes after them.", "values": {"refractive_index_at_long_wavelengths": 1.8, "electronic_permittivity": 3.23, "refractive_index_at_589_nm": 1.85, "refractive_index_at_589_nm_by_polarisation": {"at 49° from c": 1.8, "another way at 49° from c": 1.86, "at 28° from a": 1.9}, "birefringence_at_long_wavelengths": 0.087, "birefringence_at_589_nm": 0.102, "abbe_number": 14, "onset_of_direct_absorption_at_1_per_μm_eV": 2.91, "onset_above_band_gap_eV": 0.13, "onset_of_direct_absorption_at_10_per_μm_eV": 3.34, "direct_absorption_at_589_nm_per_μm": 0, "efficiency_of_an_ideal_solar_cell_0.5_μm_thick_by_direct_absorption_percent": 5.4}, "structure": {"cell": {"a": 8.453, "b": 8.545, "c": 8.58, "alpha": 117.52, "beta": 91.6, "gamma": 119.46}, "sites": [["Mn", "1a", 0, 0, 0], ["Mn", "1a", 0.1382, 0.7036, 0.8491], ["Mn", "1a", 0.2779, 0.4133, 0.7066], ["Mn", "1a", 0.618, 0.6723, 0.3229], ["Mn", "1a", 0.7918, 0.423, 0.2099], ["Nb", "1a", 0.4974, 0.999, 0.4964], ["P", "1a", 0.0795, 0.9101, 0.3043], ["P", "1a", 0.184, 0.4985, 0.3977], ["P", "1a", 0.3864, 0.2041, 0.8959], ["P", "1a", 0.6046, 0.9294, 0.1043], ["P", "1a", 0.6764, 0.5081, 0.6062], ["P", "1a", 0.8978, 0.214, 0.8158], ["O", "1a", 0.0309, 0.5351, 0.3647], ["O", "1a", 0.0643, 0.3872, 0.7954], ["O", "1a", 0.081, 0.8908, 0.116], ["O", "1a", 0.1102, 0.1118, 0.4584], ["O", "1a", 0.1618, 0.3022, 0.2422], ["O", "1a", 0.198, 0.523, 0.5889], ["O", "1a", 0.2213, 0.0207, 0.9039], ["O", "1a", 0.2478, 0.8929, 0.3534], ["O", "1a", 0.3313, 0.3316, 0.8621], ["O", "1a", 0.3851, 0.6942, 0.4291], ["O", "1a", 0.4099, 0.7685, 0.9511], ["O", "1a", 0.4475, 0.0919, 0.7328], ["O", "1a", 0.5215, 0.5269, 0.6784], ["O", "1a", 0.5508, 0.3667, 0.0837], ["O", "1a", 0.5769, 0.8868, 0.2676], ["O", "1a", 0.6142, 0.271, 0.5305], ["O", "1a", 0.6613, 0.1566, 0.1849], ["O", "1a", 0.6848, 0.5404, 0.4461], ["O", "1a", 0.7346, 0.052, 0.6209], ["O", "1a", 0.7605, 0.8973, 0.0497], ["O", "1a", 0.8353, 0.3287, 0.9621], ["O", "1a", 0.8709, 0.653, 0.7565], ["O", "1a", 0.8873, 0.7158, 0.2746], ["O", "1a", 0.9447, 0.0765, 0.8436]], "relaxed_in": "r²SCAN+U (U = 1.7 eV on Mn)", "starting_structure": "a calculated one from the Materials Project"}, "ground_state": {"method": "r²SCAN+U", "program": "dft", "energy_above_hull_meV_per_atom": 39, "magnetic_order": "ferrimagnetic", "kind_of_order_is_decided_in_this_method": false}, "notes_on_the_results": {"notes": ["Every transition is moved up by 1.61 eV, which makes the least direct gap 2.84 eV, as in HSE06. The band gap in HSE06 is 2.79 eV, and without a phonon or the flip of a spin nothing is absorbed between the two.", "The transition across r²SCAN+U's least direct gap, at the zone-boundary point k = (0.5, −0.5, 0.5), is forbidden or nearly so: its Kane energy 2|p|²/m is under 0.01 eV. No transition at that point up to 3.0 eV higher has a mean Kane energy of 1 eV.", "Some polarisation reaches 1 per μm at 2.88 eV, and at 3.05 eV all of them do, a spread of 0.17 eV. The first polarisation lies at 46° from c and the last at 22° from b, 86° apart.", "Up to 10 eV, the mean ε₂, smoothed by 0.1 eV, has peaks of 1.1 at 3.4 eV, 0.87 at 4.6 eV, 2.1 at 5.9 eV and 2.0 at 6.6 eV.", "Sunlight (AM1.5G) offers 3.2 mA/cm² above the band gap of 2.79 eV, of which a film 500 nm thick on a mirror, with no reflection at its front, absorbs 2.4. With only the radiative loss of a perfect absorber with that gap, a film's efficiency would be 5.4%. That is as uncertain as the absorption near the edge.", "The shift exceeds the gap that it corrects, so the strength of the absorption near the edge is uncertain. Where that absorption is strong, the index is uncertain too, even at long wavelengths. In a magnet one shift for all transitions is crude, and those within an ion's own shell, which colour many such crystals, are missing.", "The remaining notes are on the crystal's structure and ground state.", "The crystal's relaxation began in space group R3 with 36 atoms in the primitive cell, and didn't keep that symmetry.", "The magnetic order is undecided, since the lowest states are too close to rank with confidence."]}, "run_times": {"this_property": ["HSE06 single point with band energies (36 atoms, 3×3×3 k-mesh, bands at 9 k-points, spin-polarised): 2.0 min on 32 vCPUs (AMD EPYC).", "r²SCAN+U single point with independent-particle optics (36 atoms, 120 k-points, 60-point k-mesh for the optics, 265 bands, k·p interpolation between the k-points, spin-polarised): 5.7 min on 16 vCPUs (AMD EPYC).", "r²SCAN+U single point with independent-particle optics (36 atoms, 120 k-points, 1 k-point for the optics, 75 empty bands, spin-polarised): 5.1 min on 16 vCPUs (AMD EPYC).", "Together these used 3.9 vCPU-hours."]}}